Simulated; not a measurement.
{"formula": "Mg3(AsO4)2", "space_group": "P2_1/c", "property": "elastic stiffness", "method": {"name": "r²SCAN, from the stresses under strains of about 1% with the atoms relaxed, at 0 K", "program": "dft", "known_error": "In our tests of r²SCAN on semiconductors and insulators without moments, the bulk modulus was typically 6% from the measured one (167 crystals), and the shear modulus 4%, mostly too high (57)."}, "notes": ["The constants are the independent ones, in Voigt's notation, with x along a and y in the plane of a and b.", "The first three moduli are a polycrystal's, as Hill's means of Reuss's and Voigt's bounds, and they give the sound speeds and the Debye temperature. The hydrostatic bulk modulus is a single crystal's, in the limit of zero pressure. The minimum conductivity is Cahill's estimate of what vibrations alone would carry in the same solid fully disordered, at high temperature, and isn't the crystal's.", "An elastically stable crystal can still have unstable vibrations.", "The remaining notes are on the crystal's structure and ground state.", "The gap in r²SCAN is typically 20 to 30% too narrow, by our tests."], "caution": "The crystal's structure or ground state is in some doubt; see the notes after the results.", "values": {"bulk_modulus_GPa": 72.3, "shear_modulus_GPa": 39.2, "young_modulus_GPa": 99.6, "poisson_ratio": 0.27, "elastically_stable": true, "elastic_constants_GPa": {"C11": 189, "C12": 51.8, "C13": 61.7, "C22": 121, "C23": 27.2, "C33": 105, "C44": 41.9, "C55": 33.2, "C66": 36.4, "C15": 0.3, "C25": -1.4, "C35": -11.7, "C46": -3.4}, "density_g_per_cm3": 3.39, "hydrostatic_bulk_modulus_GPa": 67.3, "bulk_modulus_bounds_GPa": [67.3, 77.3], "shear_modulus_bounds_GPa": [37.9, 40.5], "universal_anisotropy_index": 0.5, "bulk_over_shear_modulus": 1.84, "young_moduli_along_x_y_z_GPa": [140, 105, 79.4], "linear_compressibilities_along_x_y_z_per_TPa": [1.12, 6.12, 7.64], "longitudinal_sound_speed_km_per_s": 6.06, "transverse_sound_speed_km_per_s": 3.4, "mean_sound_speed_km_per_s": 3.79, "debye_temperature_K": 477, "minimum_lattice_thermal_conductivity_W_per_m_K": 1.3}, "structure": {"cell": {"a": 5.313, "b": 8.326, "c": 9.012, "beta": 120.39}, "sites": [["Mg", "2a", 0, 0, 0], ["Mg", "4e", 0.0028, 0.1428, 0.6033], ["As", "4e", 0.349, 0.6961, 0.3054], ["O", "4e", 0.1727, 0.6244, 0.7413], ["O", "4e", 0.2014, 0.5654, 0.1403], ["O", "4e", 0.2652, 0.6474, 0.4573], ["O", "4e", 0.2899, 0.199, 0.115]], "relaxed_in": "r²SCAN", "starting_structure": "a calculated one from the Materials Project"}, "ground_state": {"method": "r²SCAN", "program": "dft", "energy_above_hull_meV_per_atom": 7, "magnetic_order": "none"}, "notes_on_the_results": {"notes": ["The remaining notes are on the crystal's structure and ground state.", "The crystal lies 7 meV per atom above another structure of this formula, one from the Materials Project in space group I-4."]}, "run_times": {"this_property": ["r²SCAN relaxation in a fixed cell for the elastic constants, 9 runs (26 atoms, 60 k-points): from 10 s (1 step) to 25 s (5 steps) on 16 vCPUs (AMD EPYC), summing to 2.9 min."]}}